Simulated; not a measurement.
{"formula": "CaCu2AlSi", "space_group": "Imm2", "property": "electric field gradients and quadrupole couplings", "method": {"name": "r²SCAN", "program": "dft", "known_error": "In our tests on 74 crystals, 83 quadrupole couplings of various elements lay typically 10% from the measured ones, and within 25% four times in five, though small ones can be far off."}, "notes": ["The gradients are for atoms at rest. Vzz is the tensor's principal value of largest size. A coupling is the size of eQVzz/h, for the isotope's tabulated quadrupole moment Q (Stone, IAEA, INDC(NDS)-0833, 2021). A site's number counts its element's sites in the structure's order."], "caution": "Some of these results are doubtful; see the notes after them.", "values": {"sites": {"Ca": {"Vzz_1e21_V_per_m2": 1.48, "asymmetry": 0.24, "isotope": "43Ca", "quadrupole_coupling_size_MHz": 1.46, "highest_NQR_line_MHz": 0.311}, "Cu1": {"Vzz_1e21_V_per_m2": -2.22, "asymmetry": 0.03, "Vzz_axis": "along c (towards a neighbouring Si)", "isotope": "63Cu", "quadrupole_coupling_size_MHz": 11.8, "highest_NQR_line_MHz": 5.91}, "Cu2": {"Vzz_1e21_V_per_m2": 1.35, "asymmetry": 0.59, "Vzz_axis": "along a", "isotope": "63Cu", "quadrupole_coupling_size_MHz": 7.2, "highest_NQR_line_MHz": 3.8}, "Al": {"Vzz_1e21_V_per_m2": -0.78, "asymmetry": 0.44, "isotope": "27Al", "quadrupole_coupling_size_MHz": 2.75, "highest_NQR_line_MHz": 0.797}, "Si": {"Vzz_1e21_V_per_m2": 0.82, "asymmetry": 0.52}}}, "structure": {"cell": {"a": 4, "b": 4.016, "c": 10.533}, "sites": [["Ca", "2a", 0, 0, 0], ["Cu", "2a", 0, 0, 0.3891], ["Cu", "2b", 0, 0.5, 0.7383], ["Al", "2b", 0, 0.5, 0.2532], ["Si", "2a", 0, 0, 0.6112]], "relaxed_in": "r²SCAN", "starting_structure": "a calculated one from the Alexandria database"}, "ground_state": {"method": "r²SCAN", "program": "dft", "energy_above_hull_meV_per_atom": 69, "magnetic_order": "none"}, "notes_on_the_results": {"notes": ["By Löwdin's projections, Cu1's d orbitals hold 9.74 electrons, and dxy + dx²−y² − (dxz + dyz)/2 − dz² is +0.04, with z along the axis of Vzz; Cu2's d orbitals hold 9.71 electrons, and dxy + dx²−y² − (dxz + dyz)/2 − dz² is −0.03, with z along the axis of Vzz. These counts move charge from anions to cations, so they compare only between sites with like neighbours, and to about 0.03 electron. A positive imbalance makes Vzz more positive, but uneven p orbitals, which aren't counted, often outweigh it.", "At Ca, Al and Si, a coarser mesh of k-points may change the gradient by up to a quarter, or by 0.04 × 10²¹ V/m² where it is small."]}, "run_times": {"this_property": ["r²SCAN single point with electric field gradients (5 atoms, 4,608 k-points): 19 s on 16 vCPUs (AMD EPYC).", "r²SCAN single point with electric field gradients (5 atoms, 2,304 k-points): 37 s on 4 vCPUs (AMD EPYC).", "r²SCAN single point (5 atoms, 1,125 k-points): 21 s on 4 vCPUs (AMD EPYC).", "Together these used 8.9 vCPU-minutes."]}}